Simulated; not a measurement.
{"material": "amorphous SiO₂/largely crystalline HfO₂ with an oxide layer of 75% Ge and 25% Sr", "family": "dipole layers between amorphous silica and largely crystalline hafnia", "design": {"dopant": "Ge", "codopant": "Sr", "share": 25}, "added_cations_1e14_per_cm2": {"Ge": 5.44, "Sr": 1.81}, "method": "Learned potentials made this structure. NEP89 quenched the two films, and PET-MAD relaxed them, and then, with every mass set to 25 u, melted the middle of the stack at 5000 K, held it at 3200 K for 4.5 ps, cooled it to 1400 K in 9 ps and then to 100 K, and relaxed it. r²SCAN at 500 eV (PAW, Γ point, dipole correction) then relaxed it for up to 12 steps, towards 0.12 eV/Å. Atoms tagged 0 stayed where the potentials put them, and those tagged 2 moved as one body. The undoped stacks' and crystalline oxides' values were calculated beforehand in the DFT code, with the same PAW files. A threshold shift is the vacuum step of a blank, which is the same stack with a layer of HfO₂, less this stack's.", "check_against_measurements": "This method missed its check: for six elements, differences between mean shifts were 0.32 V off, where 0.25 was allowed and predicting no change gives 0.44. That supports a large change's direction, and not its size. The other quantities are unchecked. No measured shift was compared for Ge. Measured with Sr alone, in other stacks: the most negative of five caps of unknown dose (Kirsch et al., Applied Physics Letters, 2008), whose shifts were 0.25 to 0.6 V in size (Sivasubramani et al., VLSI Symposium 2007).", "limits": "There is no silicon channel, gate metal or fixed charge, and the layer was put at the interface by hand. The potentials have no explicit long-range electrostatics. PET-MAD's energies favour large dipoles more than r²SCAN's do, so it probably exaggerates differences between layers. The slab's free faces can set its gap. The melt's height is fixed by an assumed volume for each oxide, which the added thickness mostly repeats.", "note": "This is one small glass. Its step scatters from glass to glass by 0.6 to 1.2 V, depending on the layer, so only the mean of many is a prediction. A state's shares are as the DFT code divides it among the atoms, and another division would give other shares.", "zero_of_the_shifts": "The blank only adds HfO₂ to HfO₂, which should shift nothing, yet its vacuum step lies 0.26 ± 0.05 V from that of the stack with no layer, for an unknown cause. So the zero of these shifts is unsure by about that much, and those from the blank were mostly more negative than the measured ones.", "threshold_shift_of_all_cells_V": {"mean": -0.5, "standard_error": 0.07, "cells": 128, "mean_from_the_stack_with_no_layer": -0.235}, "r2SCAN": {"vacuum_step_hafnia_less_silica_eV": -0.665, "slab_gap_eV": 3.494, "highest_filled_state_shares": {"Si": 0.0, "O": 0.96, "Hf": 0.03, "Ge": 0.0, "Sr": 0.01}, "lowest_empty_state_shares": {"Si": 0.04, "O": 0.59, "Hf": 0.08, "Ge": 0.27, "Sr": 0.02}, "threshold_shift_V": -0.296, "largest_force_left_eV_per_angstrom": 1.175, "dopants": {"Ge": {"effective_coordination_number": 3.96, "oxygen_bond_angstrom": 1.758, "share_of_its_oxygens_on_Si": 0.5, "share_of_its_oxygens_on_Hf": 0.3}, "Sr": {"effective_coordination_number": 4.87, "oxygen_bond_angstrom": 2.535, "share_of_its_oxygens_on_Si": 0.2, "share_of_its_oxygens_on_Hf": 0.9}}, "Si_O_Si_bridges": 41, "oxygens_on_one_Si": 14, "O_O_bonds": 0}, "structure_from_the_learned_potentials": {"cell_angstrom": [10.5, 10.5, 29.0], "elements": "Si O Si O O Si Si O Si O O O O Si O Si O O O O Si O Si O O Si Si Si O O O O Si O O Si O O O Si O O O Si O Si O O O O O O O Si Si O O O O O O O Si Si Si O Si O O Si O O Hf Hf Hf Hf Hf O O O Hf Hf O Hf Hf O O O O O O Hf O O O O O O Hf Hf O Hf O O O O O O Hf O O O Hf O Hf O Hf Hf O O O O O Hf O Hf O O O O O Hf Hf O Hf Hf O O O O O O O O O Ge O Ge Ge Ge O Ge O Ge Sr O O O O Sr O O O O O O", "tags": "1111001010010000000001011110000101010010101000101011001100011111111100112221222221112211211212121111121211121212221211212212121212211221211121221111111111111111111111", "positions_angstrom": [[7.112, 4.801, 9.009], [6.341, 4.031, 12.541], [1.656, 1.648, 12.982], [6.315, 1.211, 12.517], [0.617, 8.298, 5.662], [5.634, 7.336, 8.343], [5.548, 4.898, 11.456], [6.863, 6.361, 8.792], [6.985, 10.464, 11.72], [8.092, 10.269, 7.739], [0.619, 5.64, 5.798], [10.113, 9.836, 10.105], [3.835, 1.949, 5.172], [0.667, 4.243, 6.628], [4.625, 6.351, 7.517], [8.202, 0.136, 6.144], [4.425, 3.103, 7.414], [7.179, 9.641, 5.332], [0.771, 4.534, 8.226], [8.822, 2.155, 8.373], [4.677, 1.736, 8.252], [5.866, 4.293, 9.946], [8.435, 2.931, 7.006], [1.103, 1.559, 9.212], [5.023, 5.208, 15.875], [2.882, 6.083, 11.58], [2.44, 1.405, 10.175], [1.352, 7.004, 6.258], [7.817, 1.752, 6.021], [5.42, 7.312, 5.171], [9.778, 3.491, 6.306], [7.659, 0.45, 10.312], [3.579, 0.453, 5.815], [8.652, 2.628, 13.189], [2.006, 3.444, 6.195], [5.15, 7.863, 11.219], [9.753, 10.49, 5.664], [1.272, 7.04, 7.892], [8.324, 9.901, 12.476], [5.799, 8.831, 5.737], [2.257, 10.246, 10.171], [2.869, 7.014, 5.71], [2.232, 2.177, 11.582], [7.788, 0.97, 8.787], [6.238, 1.427, 8.576], [0.658, 9.84, 6.16], [8.366, 4.876, 10.059], [2.009, 0.063, 5.605], [10.43, 6.406, 9.968], [0.725, 9.852, 7.769], [5.893, 9.25, 11.644], [7.632, 1.321, 17.413], [3.978, 0.544, 7.393], [3.627, 3.347, 6.018], [9.064, 6.157, 10.766], [0.85, 2.801, 13.924], [5.976, 8.555, 7.33], [4.214, 4.76, 5.419], [7.401, 4.099, 7.529], [3.63, 7.524, 11.719], [4.974, 7.998, 9.62], [3.879, 1.868, 9.652], [4.039, 6.311, 16.662], [1.121, 5.91, 9.03], [9.927, 1.862, 13.796], [3.962, 4.887, 11.81], [0.862, 10.406, 9.269], [8.434, 7.667, 10.83], [4.566, 9.791, 5.254], [4.319, 6.324, 5.914], [9.592, 1.193, 15.194], [9.43, 5.746, 12.312], [6.887, 4.398, 22.298], [9.474, 2.645, 23.396], [4.224, 9.647, 23.389], [0.692, 6.246, 19.586], [9.477, 9.644, 23.394], [8.328, 0.898, 23.822], [5.478, 6.146, 21.813], [2.756, 6.147, 22.009], [1.64, 4.398, 22.3], [1.096, 8.089, 16.553], [9.358, 6.854, 19.612], [7.687, 2.521, 19.072], [9.474, 6.143, 23.396], [5.518, 4.4, 23.772], [4.713, 10.198, 18.738], [6.816, 9.387, 17.286], [0.268, 7.9, 23.762], [1.705, 9.152, 14.957], [2.603, 0.914, 20.101], [1.641, 7.898, 22.292], [6.74, 4.388, 20.119], [8.326, 4.398, 23.824], [1.003, 2.884, 17.692], [0.267, 4.393, 23.77], [6.294, 2.76, 15.04], [4.229, 10.451, 15.948], [8.516, 10.457, 16.246], [0.343, 2.804, 19.43], [2.072, 9.137, 17.869], [6.89, 7.892, 22.294], [0.742, 6.379, 17.63], [2.754, 2.65, 22.012], [6.103, 6.338, 18.571], [3.959, 3.846, 20.028], [6.816, 0.043, 15.145], [0.229, 2.64, 21.814], [4.479, 1.994, 19.996], [8.008, 6.144, 22.002], [7.58, 7.856, 14.712], [5.475, 2.656, 21.813], [6.891, 0.898, 22.294], [2.753, 9.648, 22.001], [5.83, 8.36, 18.762], [5.517, 0.899, 23.761], [4.712, 5.605, 19.802], [2.941, 9.407, 19.569], [8.328, 7.89, 23.822], [8.431, 6.531, 17.078], [8.003, 2.649, 22.008], [3.077, 7.901, 23.819], [7.275, 4.026, 17.494], [4.224, 2.649, 23.399], [1.512, 7.983, 20.196], [1.638, 0.897, 22.295], [0.229, 0.843, 12.764], [3.077, 0.896, 23.82], [0.189, 8.332, 12.491], [0.226, 9.649, 21.808], [5.518, 7.898, 23.765], [5.621, 0.706, 17.122], [7.988, 5.646, 18.824], [3.077, 4.401, 23.829], [4.226, 6.148, 23.398], [5.901, 8.767, 15.267], [5.476, 9.643, 21.806], [6.546, 1.258, 20.16], [5.15, 2.306, 18.142], [4.183, 7.768, 19.804], [0.233, 6.143, 21.815], [1.352, 4.444, 20.193], [0.268, 0.892, 23.768], [8.0, 9.645, 22.012], [9.836, 9.119, 16.898], [3.196, 9.907, 14.602], [2.852, 0.899, 13.735], [9.432, 8.994, 11.463], [0.183, 6.695, 13.081], [6.903, 2.624, 13.37], [7.761, 5.019, 14.884], [6.53, 4.292, 15.941], [7.13, 8.178, 20.159], [8.484, 6.534, 15.376], [1.369, 4.485, 16.08], [9.353, 1.407, 19.466], [10.248, 6.606, 14.829], [2.364, 5.822, 10.056], [3.602, 5.69, 18.091], [9.295, 9.362, 19.733], [4.445, 8.86, 13.946], [1.728, 5.96, 12.741], [4.925, 7.709, 16.746], [9.243, 4.027, 19.231], [5.991, 6.486, 11.57], [2.686, 6.63, 15.845]]}, "structure_after_r2SCAN": {"cell_angstrom": [10.5, 10.5, 29.0], "elements": "Si O Si O O Si Si O Si O O O O Si O Si O O O O Si O Si O O Si Si Si O O O O Si O O Si O O O Si O O O Si O Si O O O O O O O Si Si O O O O O O O Si Si Si O Si O O Si O O Hf Hf Hf Hf Hf O O O Hf Hf O Hf Hf O O O O O O Hf O O O O O O Hf Hf O Hf O O O O O O Hf O O O Hf O Hf O Hf Hf O O O O O Hf O Hf O O O O O Hf Hf O Hf Hf O O O O O O O O O Ge O Ge Ge Ge O Ge O Ge Sr O O O O Sr O O O O O O", "tags": "1111001010010000000001011110000101010010101000101011001100011111111100112221222221112211211212121111121211121212221211212212121212211221211121221111111111111111111111", "positions_angstrom": [[7.155, 4.805, 8.999], [6.558, 3.852, 12.509], [1.886, 1.076, 13.06], [6.473, 1.045, 12.499], [0.617, 8.298, 5.662], [5.634, 7.336, 8.343], [5.688, 4.739, 11.482], [6.863, 6.361, 8.792], [7.11, 10.3, 11.688], [8.092, 10.269, 7.739], [0.619, 5.64, 5.798], [10.251, 9.545, 10.123], [3.835, 1.949, 5.172], [0.667, 4.243, 6.628], [4.625, 6.351, 7.517], [8.202, 0.136, 6.144], [4.425, 3.103, 7.414], [7.179, 9.641, 5.332], [0.771, 4.534, 8.226], [8.822, 2.155, 8.373], [4.677, 1.736, 8.252], [5.97, 4.205, 9.944], [8.435, 2.931, 7.006], [1.103, 1.409, 9.452], [5.2, 4.371, 16.148], [2.996, 5.878, 11.534], [2.54, 1.205, 10.241], [1.352, 7.004, 6.258], [7.817, 1.752, 6.021], [5.42, 7.312, 5.171], [9.778, 3.491, 6.306], [7.737, 0.36, 10.28], [3.579, 0.453, 5.815], [8.937, 2.283, 13.165], [2.006, 3.444, 6.195], [5.227, 7.718, 11.254], [9.753, 10.49, 5.664], [1.272, 7.04, 7.892], [8.455, 9.755, 12.439], [5.799, 8.831, 5.737], [2.404, 10.058, 10.05], [2.869, 7.014, 5.71], [2.51, 1.753, 11.752], [7.788, 0.97, 8.787], [6.238, 1.427, 8.576], [0.658, 9.84, 6.16], [8.458, 4.832, 9.977], [2.009, 0.063, 5.605], [10.575, 6.332, 10.06], [0.725, 9.852, 7.769], [6.004, 9.103, 11.644], [8.073, 0.541, 17.287], [3.978, 0.544, 7.393], [3.627, 3.347, 6.018], [9.185, 6.012, 10.801], [1.056, 2.166, 14.032], [5.976, 8.555, 7.33], [4.214, 4.76, 5.419], [7.401, 4.099, 7.529], [3.695, 7.338, 11.696], [5.014, 7.937, 9.662], [3.878, 1.838, 9.646], [4.308, 5.632, 16.731], [1.207, 5.881, 9.032], [10.098, 1.32, 13.73], [4.096, 4.7, 11.792], [0.931, 10.259, 9.306], [8.532, 7.498, 10.919], [4.566, 9.791, 5.254], [4.319, 6.324, 5.914], [9.707, 0.48, 14.999], [9.539, 5.493, 12.312], [7.505, 3.585, 22.186], [10.092, 1.832, 23.285], [4.842, 8.834, 23.278], [1.16, 5.419, 19.421], [10.094, 8.832, 23.282], [8.945, 0.086, 23.71], [6.096, 5.333, 21.702], [3.374, 5.334, 21.897], [2.258, 3.585, 22.189], [1.44, 7.388, 16.484], [9.893, 6.123, 19.612], [8.352, 1.768, 18.944], [10.091, 5.331, 23.284], [6.136, 3.588, 23.661], [5.129, 9.485, 18.707], [7.099, 8.706, 17.233], [0.885, 7.087, 23.651], [2.009, 8.43, 14.849], [3.014, 0.216, 20.023], [2.258, 7.086, 22.181], [7.675, 3.404, 20.098], [8.944, 3.585, 23.713], [1.753, 2.061, 17.598], [0.885, 3.58, 23.659], [6.694, 2.404, 14.981], [4.503, 9.646, 15.995], [8.771, 9.59, 16.02], [1.001, 2.073, 19.302], [2.414, 8.429, 17.806], [7.507, 7.08, 22.183], [1.007, 5.66, 17.459], [3.371, 1.837, 21.901], [6.329, 5.452, 18.864], [4.649, 3.173, 20.045], [6.876, -0.507, 15.147], [0.847, 1.827, 21.703], [5.032, 1.289, 19.933], [8.626, 5.331, 21.891], [8.192, 7.773, 14.98], [6.092, 1.843, 21.701], [7.508, 0.085, 22.183], [3.371, 8.836, 21.889], [6.277, 7.566, 18.717], [6.134, 0.086, 23.65], [4.701, 5.102, 19.929], [3.347, 8.743, 19.471], [8.945, 7.078, 23.71], [8.498, 6.132, 17.284], [8.62, 1.837, 21.896], [3.695, 7.089, 23.708], [7.819, 3.414, 17.455], [4.842, 1.836, 23.287], [2.081, 7.101, 20.077], [2.256, 0.085, 22.183], [0.452, 0.365, 12.664], [3.695, 0.083, 23.708], [0.256, 8.063, 12.618], [0.844, 8.836, 21.697], [6.136, 7.085, 23.654], [6.007, 0.028, 17.094], [8.393, 4.967, 18.987], [3.694, 3.588, 23.718], [4.843, 5.336, 23.287], [6.13, 8.165, 15.268], [6.094, 8.831, 21.694], [7.116, 0.518, 19.971], [5.507, 1.64, 18.048], [4.657, 7.244, 19.877], [0.85, 5.33, 21.704], [2.043, 3.696, 20.087], [0.885, 0.08, 23.657], [8.618, 8.832, 21.901], [10.195, 8.42, 16.84], [3.474, 9.257, 14.593], [3.062, 0.26, 13.773], [9.592, 8.785, 11.531], [0.308, 6.392, 13.122], [7.178, 2.423, 13.303], [7.834, 4.881, 14.95], [6.878, 3.805, 16.052], [7.692, 7.289, 19.999], [8.8, 6.219, 15.604], [1.784, 3.748, 16.053], [9.992, 0.691, 19.342], [10.502, 6.158, 14.873], [2.501, 5.69, 9.984], [3.681, 5.243, 18.193], [9.821, 8.608, 19.549], [4.736, 8.237, 13.89], [1.829, 5.686, 12.657], [5.35, 6.918, 16.77], [9.997, 3.408, 18.95], [6.084, 6.343, 11.594], [3.054, 5.972, 15.787]]}, "run_times": ["melt and quench of 2 cells with the learned potential PET-MAD, 64 runs (166 atoms): 2,012 to 7,295 s each on 4 vCPUs (AMD EPYC, Intel Xeon).", "r²SCAN relaxation, 128 runs (166 atoms): 103 to 1,021 s each on 16 vCPUs (AMD EPYC, Intel Xeon).", "HSE06 single point, 4 runs (166 atoms): 735 to 802 s each on 16 vCPUs (AMD EPYC, Intel Xeon)."]}